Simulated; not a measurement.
{"formula": "Ag2CdSiTe2Se2", "space_group": "Fmm2", "property": "Raman spectrum", "method": {"name": "harmonic modes at Γ, from force constants by displacements in r²SCAN+rVV10, and Born charges and Raman tensors by perturbation theory in r²SCAN, with Placzek's formula for a powder's areas at 532 nm and 300 K, off resonance", "program": "The DFT code, with our own scripts for the modes, their symmetries and their areas", "known_error": "In our tests on 40 insulators, half of 110 measured Raman lines were met within 1.4%, and nine in ten within 7%."}, "notes": ["Strongest means of largest area. Widths aren't calculated, and a narrow line may stand taller.", "Only a few kinds of bond are examined in naming a mode's motion, so it may also stretch others.", "Stability away from Γ wasn't calculated.", "The values leave out spin–orbit coupling.", "The remaining notes are on the crystal's structure and ground state.", "r²SCAN+rVV10 puts Cu's and Ag's filled d levels too high, so such a compound's gap is typically 0.6 to 1.1 eV too narrow, and can close."], "caution": "Some of these results are doubtful; see the notes after them.", "structure": {"cell": {"a": 8.439, "b": 8.712, "c": 12.215}, "sites": [["Ag", "8b", 0.25, 0.25, 0], ["Cd", "4a", 0, 0, 0.2311], ["Si", "4a", 0, 0, 0.7289], ["Te", "8c", 0, 0.2275, 0.8553], ["Se", "8d", 0.2205, 0, 0.6175]], "relaxed_in": "r²SCAN+rVV10", "starting_structure": "a calculated one from the Open Quantum Materials Database"}, "values": {"lines_allowed_by_symmetry": 21, "strongest_line_cm-1": null, "strongest_line_percent_of_area": null, "strongest_line_efficiency_1e-9_per_cm_per_sr": null, "total_efficiency_1e-9_per_cm_per_sr": null, "lines": [{"frequency_cm-1": 18, "symmetry": "B1", "area_percent_of_strongest": null, "kinetic_energy_and_motion": "Cd 38%, Ag 27%, Se 23%"}, {"frequency_cm-1": 25, "symmetry": "B2", "area_percent_of_strongest": null, "kinetic_energy_and_motion": "Ag 39%, Te 28%, Cd 24%"}, {"frequency_cm-1": 35, "symmetry": "A2", "area_percent_of_strongest": null, "kinetic_energy_and_motion": "Ag 72%, Te 20%"}, {"frequency_cm-1": 59, "symmetry": "B2", "area_percent_of_strongest": null, "kinetic_energy_and_motion": "Ag 67%, Te 28%"}, {"frequency_cm-1": 61, "symmetry": "B1", "area_percent_of_strongest": null, "kinetic_energy_and_motion": "Ag 70%, Se 24%"}, {"frequency_cm-1": 63, "symmetry": "A1", "area_percent_of_strongest": null, "kinetic_energy_and_motion": "Cd 58%, Te 23%"}, {"frequency_cm-1": 116, "symmetry": "B1", "area_percent_of_strongest": null, "kinetic_energy_and_motion": "Ag 36%, Cd 27%, Te 18%"}, {"frequency_cm-1": 118, "symmetry": "A1", "area_percent_of_strongest": null, "kinetic_energy_and_motion": "Ag 66%, Te 20%"}, {"frequency_cm-1": 119, "symmetry": "B2", "area_percent_of_strongest": null, "kinetic_energy_and_motion": "Te 37%, Ag 35%, Cd 22%"}, {"frequency_cm-1": 133, "symmetry": "A2", "area_percent_of_strongest": null, "kinetic_energy_and_motion": "Te 68%, Se 25%"}, {"frequency_cm-1": 139, "symmetry": "B1", "area_percent_of_strongest": null, "kinetic_energy_and_motion": "Te 37%, Se 26%, Ag 21%"}, {"frequency_cm-1": 141, "symmetry": "A1", "area_percent_of_strongest": null, "kinetic_energy_and_motion": "Te 71%, Se 19%"}, {"frequency_cm-1": 148, "symmetry": "B2", "area_percent_of_strongest": null, "kinetic_energy_and_motion": "Te 55%, Cd 38%"}, {"frequency_cm-1": 160, "symmetry": "B1", "area_percent_of_strongest": null, "kinetic_energy_and_motion": "Se 72%, Ag 19%"}, {"frequency_cm-1": 163, "symmetry": "A1", "area_percent_of_strongest": null, "kinetic_energy_and_motion": "Se 57%, Te 27%, Cd 16%"}, {"frequency_cm-1": 168, "symmetry": "B2", "area_percent_of_strongest": null, "kinetic_energy_and_motion": "Se 65%, Ag 25%"}, {"frequency_cm-1": 178, "symmetry": "A2", "area_percent_of_strongest": null, "kinetic_energy_and_motion": "Se 68%, Ag 20%"}, {"frequency_cm-1": 188, "symmetry": "A1", "area_percent_of_strongest": null, "kinetic_energy_and_motion": "Se 74%, Te 22%"}, {"frequency_cm-1": 341, "symmetry": "B2", "area_percent_of_strongest": null, "kinetic_energy_and_motion": "Si 90%"}, {"frequency_cm-1": 365, "symmetry": "B1", "area_percent_of_strongest": null, "kinetic_energy_and_motion": "Si 82%, Se 18%; stretches Si–Se"}, {"frequency_cm-1": 380, "symmetry": "A1", "area_percent_of_strongest": null, "kinetic_energy_and_motion": "Si 86%; stretches Si–Se"}], "optical_modes_by_where_symmetry_allows_them": {"Raman": "3A2", "Raman and infrared": "6A1 + 6B1 + 6B2"}, "mean_electronic_permittivity": 8.33}, "ground_state": {"method": "r²SCAN+rVV10", "program": "dft", "energy_above_hull_meV_per_atom": 70, "magnetic_order": "none"}, "notes_on_the_results": {"notes": ["In r²SCAN+rVV10 the least direct gap is only 0.55 eV, under our limit of 0.7 eV, below which a response of third order depends strongly on the gap, and may not be converged. So the lines' areas are unsettled, and nothing that rests on them counts as a value.", "Its lines under 50 cm⁻¹ aren't counted among the strongest, in the shares or in the efficiencies. They lie close to the laser's own line, and their areas go nearly as the inverse square of an unsure frequency. As calculated, and in percent of the strongest line above 50 cm⁻¹, those areas are 48 at 18, 2 at 25 and 13 at 35 cm⁻¹.", "By the unsettled areas, the line of largest area above 50 cm⁻¹, at 188 cm⁻¹ and of symmetry A1, has an efficiency of 7765 × 10⁻⁹ per cm and steradian, and 46% of the area of all the transverse lines above 50 cm⁻¹. Together, they have 16912 × 10⁻⁹ per cm and steradian.", "In the vibration at 188 cm⁻¹, with the largest move of an atom taken as 0.1 Å, the first-order changes of length include +0.07 Å for Si–Se (2.30 Å long), +0.07 Å for Si–Te (2.51 Å long), −0.03 Å for Ag–Se (2.62 Å long), −0.07 Å for Cd–Se (2.74 Å long) and −0.02 Å for Ag–Te (2.76 Å long).", "With a least direct gap of only 0.55 eV in r²SCAN+rVV10, the Raman strengths are rough, and in our test a gap of 1.2 eV gave ZnO the wrong strongest line. They grow fast as a gap narrows, so any error in the gap shows in them, and a laser of 2.33 eV that is near the real gap, or above it, gives other strengths, by resonance.", "The lowest frequency is too near zero to tell whether the crystal would distort, since for such a vibration a real one under 20 cm⁻¹ can't be told from an imaginary one.", "Polar modes are given at their transverse frequencies, with only the Raman area that is scattered within about 15 cm⁻¹ of those. Their longitudinal and oblique waves scatter at other frequencies, up to 390 cm⁻¹, and are left out of the lines, the total and the shares."]}, "run_times": {"this_property": ["r²SCAN+rVV10 finite-difference Γ-point phonons with their ground state (8 atoms, 180 k-points): 2.2 min on 16 vCPUs (AMD EPYC).", "r²SCAN DFPT permittivity and Born charges with their ground state (8 atoms, 180 k-points, further k-points of its own for the field's response): 79 s on 16 vCPUs (AMD EPYC).", "r²SCAN DFPT Raman tensors and χ⁽²⁾ with their ground state (8 atoms, 4×4×4 k-mesh, 7×7×7 k-mesh for the density and further k-points of its own for the field's response): 13 min on 16 vCPUs (AMD EPYC).", "Together these used 4.5 vCPU-hours."]}}